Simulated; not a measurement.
{"formula": "Ca5Sn3", "space_group": "I4/mcm", "property": "orbital make-up of the electronic states", "method": {"name": "r²SCAN, with Löwdin's projections of the states", "program": "our DFT code", "known_error": "In our tests on 61 crystals, our DFT code and VASP agreed within 0.05 eV on a centre and 1 point on a share nine times in ten, but another choice of orbitals often changes a share by 10 to 60% of itself, and typically moves a centre by 0.1 eV, or by 0.3 for an early metal's d and 0.7 for a metal's p."}, "notes": ["Our DFT code projects the states on free atoms' orbitals, made orthogonal by Löwdin's method, and our own script averages over energy, so counts and shares are approximate.", "A shell's centre is the mean energy of the middle 80% of its filled states, over all its element's atoms, and its marks are the means around their 10% and 90% points. Its count includes its share of the bonds, so a formally empty shell has one too.", "Energies are from the Fermi level, and states are counted down to −17 eV. A shell may have gaps between its marks, so its centre is a mean and needn't be a level. Weight in a distant band can pull a mark far out, and the centre too.", "Densities of states are of both spins, and are converged to about 5%, except beside narrow peaks and in dips. Those at the Fermi level are averaged over about 0.1 eV, so beside a steep edge they take in its tail.", "The rest of the states lies in shells that aren't named, such as most elements' outer s, or in no orbital, as between the atoms. Most metals' empty p shells aren't projected on, so their neighbours' counts and shares take in part of that weight.", "The empty d shell of Ca is projected on for the shares, and not for the counts.", "The d shell of Ca is wide enough to take in part of the neighbours' states, so its weight at the Fermi level can be too high.", "These states are calculated without spin–orbit coupling, which would split Sn 5p."], "caution": "The crystal's structure or ground state is in some doubt; see the notes after the results.", "values": {"filled_shells": {"Sn 5s": {"electrons_per_atom": 1.7, "centre_eV": -6.58, "lower_mark_eV": -7.7, "upper_mark_eV": -4.2}, "Sn 5p": {"electrons_per_atom": 4.2, "centre_eV": -1.14, "lower_mark_eV": -2.6, "upper_mark_eV": -0.2}}, "states_at_the_fermi_level_per_eV_per_atom": 0.74, "mean_states_per_eV_per_atom_in_ranges_from_the_fermi_level": {"−1.5 to 0 eV": 0.86, "−0.3 to 0 eV": 1.14, "0 to 0.3 eV": 0.37, "0 to 1.5 eV": 0.29}, "shares_at_the_fermi_level_percent": {"Sn 5p": 60, "Ca 3d": 35, "Sn 5s": 1, "the rest": 4}, "states_at_the_fermi_level_per_eV_per_atom_of_its_element": {"Ca 3d": 0.42, "Sn 5s": 0.022, "Sn 5p": 1.19}}, "structure": {"cell": {"a": 12.541, "c": 6.249}, "sites": [["Ca", "4b", 0, 0.5, 0.25], ["Ca", "16k", 0.0838, 0.2125, 0], ["Sn", "4a", 0, 0, 0.25], ["Sn", "8h", 0.1564, 0.6564, 0]], "relaxed_in": "r²SCAN", "starting_structure": "a calculated one from the Alexandria database"}, "ground_state": {"method": "r²SCAN", "program": "our DFT code", "energy_above_hull_meV_per_atom": 40, "magnetic_order": "ferromagnetic", "kind_of_order_is_decided_in_this_method": false}, "notes_on_the_results": {"notes": ["Within 1.5 eV of the Fermi level the density of states, per eV and atom and averaged over about 0.1 eV, is highest (1.29) at −0.20 eV. It stays above half of that from −0.97 to +0.03 eV. Within 1.5 eV of the Fermi level it is lowest (0.031) at +0.45 eV.", "The remaining notes are on the crystal's structure and ground state.", "Another structure of this formula, one from the Materials Project in space group I4/mcm too but with its atoms arranged differently, lies 34 meV per atom below the crystal.", "The magnetic order is undecided, since the lowest states are too close to rank with confidence. DFT often gives a metal weak moments that the real one lacks, so this one's may not be real."]}, "run_times": {"this_property": ["Our DFT code, r²SCAN single point with density of states, 2 runs (16 atoms, 7×7×7 k-mesh, 12×12×12 k-mesh for the density of states, spin-polarised): 3.4 to 7.0 min each on 16 vCPUs (Intel Xeon).", "Of these, the runs added for the analysis of the shells (methods run: r²SCAN) used 1.9 vCPU-hours.", "Of these, the runs added for the analysis of the Fermi level (methods run: r²SCAN) used 54 vCPU-minutes.", "A calculation may also rest on runs that weren't added for it."]}}